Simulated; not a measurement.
{"title": "Diffusion of Hf through Mo, by vacancies", "series": ["Guests in Mo, on the host's site", "Hf in elemental metals, on the host's site"], "method": "Plane-wave PAW DFT in our DFT code, in a neutral periodic cell of the ideal crystal, of fixed size, at 0 K, with no zero-point energy or spin–orbit coupling. The learned potential PET-OMat-S 1.0 proposed starting structures, and gives none of the values. r²SCAN relaxed them with quicker settings: a 2×2×2 k-mesh, a smearing of 0.2 eV, coarser grids, larger cores for a host's late metals, and plane waves that fade out around 390 eV. r²SCAN's energies are single points at those structures, on a 5×5×5 mesh (interpolated from a coarser one) with that cutoff at 450 eV and a search for lower electronic and magnetic states, and are extrapolated from a smearing of 0.1 eV to none. PBEsol, RPBE and optB86b-vdW gave single points on the coarse mesh, with spin only where r²SCAN has moments and with those structures stretched to each one's own lattice, and take r²SCAN's correction for the mesh.", "search": "The potential found 4 forms and tried 17 paths between them. r²SCAN then made 5 relaxations, screened the saddles that could matter by single points, and made 2 climbing-image elastic bands, from bent starts. No saddle's vibrations were calculated. The search allows one vacancy, within 5.0 Å of the guest, and at most one host atom on a wrong site, so it leaves out clusters of vacancies. This is diffusion through the perfect lattice, while in a real film grain boundaries are often much faster.", "definitions": "The migration barrier is the highest saddle of the lowest path found on which the guest can travel without end, over the defect's lowest form. The pair has to travel as a whole, so the vacancy must also get round the guest, or leave it and come back. A binding energy is positive where the two attract. The activation energies are the highest saddle over the lone guest on its site, with and without the cost of making the vacancy, and hold at low temperature while few guests are paired. But where a vacancy costs less than the binding energy, most guests on these sites are paired in equilibrium, so the one with equilibrium vacancies counts from the pair, and equals the migration barrier. Clusters aren't allowed for. A guest that prefers another sort of site has to pay that difference too. A removed host atom joins the host. A relaxation volume is by how much the defect would swell a free crystal, and directions are on the conventional cell's three axes.", "known_errors": "Against measurements, the main method's activation energies were 7% off on average (0.23 eV, and at worst 32% too low, for Pt in Pt) for self-diffusion in 9 metals, and 6% off on average (0.22 eV, and at worst 17% too high, for Al in Zr) for 14 solutes in Ni, W, Ti and Zr. Differences between guests in one host were off by 0.28 eV, which is 74% of their mean size, and 10 of the 11 over 0.3 eV had the right sign. That misses our mark for the differences. The barrier wasn't checked apart from the other terms. In tests, a final mesh 1.6 times as dense moved 9 barriers by 0.01 eV on average (0.4% of their size, and 0.03 eV at most), and 21 vacancies' formation energies by 0.03 eV on average (1.4% of their size, and 0.13 eV at most). Cells of twice the size moved 14 barriers by 0.09 eV on average (3.0% of their size, and 0.39 eV at most), and 12 vacancies' formation energies by 0.07 eV on average (2.3% of their size, and 0.29 eV at most). VASP in our DFT code's place moved 7 barriers by 0.01 eV on average (0.3% of their size, and 0.02 eV at most), and 4 vacancies' formation energies by 0.01 eV on average (0.3% of their size, and 0.02 eV at most). The search can miss a lower path or form. Of 53 routes that a test searched again, twice as hard and with other potentials, 4 ended with a saddle or a resting form over 0.1 eV lower, and 2 with one that much higher, by up to 23% of the barrier. Binding energies are less sure in proportion. The denser mesh moved 7 of them by 0.03 eV on average (9% of their size, and 0.06 eV at most), and the larger cells moved 10 by 0.04 eV (10%, and 0.14 eV at most).", "host": {"name": "Mo", "structure": "body-centred cubic", "space_group": "Im-3m (229)", "r²SCAN lattice constants, Å": [3.151, 3.151, 3.151], "r²SCAN bulk modulus, GPa": 273, "supercell": "108 sites, at least 13.37 Å from their images"}, "values": {"migration barrier, eV": {"r²SCAN": 1.42, "PBEsol": 1.31, "RPBE": 1.27, "optB86b-vdW": 1.26}, "vacancy's formation energy, eV": {"r²SCAN": 3.11, "PBEsol": 2.98, "RPBE": 2.79, "optB86b-vdW": 2.9}, "activation energy with equilibrium vacancies, eV": {"r²SCAN": 4.44, "PBEsol": 4.22, "RPBE": 3.96, "optB86b-vdW": 4.08}, "binding energy of the lowest pair, eV": {"r²SCAN": 0.09, "PBEsol": 0.07, "RPBE": 0.1, "optB86b-vdW": 0.07}, "activation energy at a fixed concentration of vacancies, eV": {"r²SCAN": 1.33, "PBEsol": 1.24, "RPBE": 1.17, "optB86b-vdW": 1.18}, "r²SCAN binding energy of a pair 4.46 Å apart, partly with the quicker settings, eV": -0.03, "the path's highest hop that moves the guest": {"in which": "the guest moves 2.36 Å", "its top over the lowest pair, eV": {"r²SCAN": 0.96, "PBEsol": 0.89, "RPBE": 0.85, "optB86b-vdW": 0.88}}, "directions": "That barrier is for travel in all three dimensions.", "agreement": "r²SCAN, PBEsol, RPBE and optB86b-vdW put the migration barrier from 1.26 to 1.42 eV, a spread of 11% of r²SCAN's value."}, "rates": {"about": "Each is log₁₀ of a rate in s⁻¹, as ν exp(−E/kT) with that functional's energy. ν is 3.2 THz, the frequency in a sine-shaped well of the limiting hop's r²SCAN height, length and mass. That leaves out the entropy and the number of equivalent hops, which can add two or more decades, and an error of 0.1 eV is 0.75 decades at 400 °C.", "one pair's passages over the highest saddle": {"100 °C": {"r²SCAN": -6.7, "PBEsol": -5.2, "RPBE": -4.7, "optB86b-vdW": -4.5}, "400 °C": {"r²SCAN": 1.9, "PBEsol": 2.7, "RPBE": 3.0, "optB86b-vdW": 3.1}, "800 °C": {"r²SCAN": 5.8, "PBEsol": 6.3, "RPBE": 6.5, "optB86b-vdW": 6.6}}, "one guest atom's, with equilibrium vacancies": {"100 °C": {"r²SCAN": -47.5, "PBEsol": -44.5, "RPBE": -41.0, "optB86b-vdW": -42.6}, "400 °C": {"r²SCAN": -20.8, "PBEsol": -19.1, "RPBE": -17.1, "optB86b-vdW": -18.1}, "800 °C": {"r²SCAN": -8.4, "PBEsol": -7.3, "RPBE": -6.1, "optB86b-vdW": -6.7}}}, "the lowest form, in r²SCAN": {"form": "The guest is on a site of Mo, 0.18 Å from its centre. Empty site: Mo (2.5 Å from the guest).", "guest's nearest atoms' distances, Å": {"Mo": [2.75, 2.75, 2.76, 2.82, 2.82, 2.82, 2.93, 3.08, 3.08, 3.08, 3.24, 3.24, 3.24]}, "guest's Bader charge, e": 1.23, "guest's Bader volume, Å³": 14.1, "guest's moment, μB": 0.0, "relaxation volume, Å³": -1.7, "atoms around the guest (x y z from it, Å)": "Mo -1.72 -1.52 1.52; Mo 1.52 -1.52 -1.72; Mo 1.52 1.72 1.52; Mo -1.69 -1.49 -1.69; Mo 1.49 1.69 -1.69; Mo -1.69 1.69 1.49; Mo -1.69 1.69 -1.69; Mo -0.12 -3.07 -0.12; Mo 3.07 0.11 -0.11; Mo -0.11 0.11 3.07; Mo -0.10 0.10 -3.24; Mo -3.24 0.10 -0.10; Mo -0.10 3.24 -0.10"}, "the highest saddle, in r²SCAN": {"on a hop in which": "an atom of Mo moves 2.66 Å", "that atom's nearest atoms' distances, Å": {"Mo": [2.64, 2.66, 2.67, 2.71, 2.72, 2.73, 3.18, 3.19], "Hf": [3.14]}, "guest's nearest atoms' distances, Å": {"Mo": [2.75, 2.76, 2.76, 2.8, 2.8, 2.8, 2.84, 3.12, 3.14, 3.16, 3.16, 3.19, 3.19, 3.2]}, "guest's Bader charge, e": 1.2, "guest's Bader volume, Å³": 13.5, "guest's moment, μB": 0.0, "relaxation volume, Å³": -1.6, "atoms around the guest (x y z from it, Å)": "Mo -1.65 -1.56 -1.55; Mo 1.57 -1.57 1.64; Mo 1.57 1.64 -1.57; Mo -1.64 -1.55 1.65; Mo -1.64 1.65 -1.55; Mo 1.56 1.65 1.65; Mo -1.63 1.65 1.65; Mo 3.12 0.03 0.03; Mo 0.96 -2.11 -2.12; Mo -0.07 -3.15 0.11; Mo -0.07 0.11 -3.16; Mo -3.19 0.05 0.05; Mo -0.03 0.05 3.19; Mo -0.03 3.20 0.05"}, "path": {"about": "Energies here are r²SCAN's with the quicker settings, over form A, which is the lowest with the final ones. These hops can be repeated without end, and each round advances the guest by 0.91 Å along [1 -1 -1] on average.", "forms": {"A": {"energy, eV": 0.0, "form": "The guest is on a site of Mo, 0.18 Å from its centre. Empty site: Mo (2.5 Å from the guest)."}, "B": {"energy, eV": 0.12, "form": "The guest is on a site of Mo, 0.02 Å from its centre. Empty site: Mo (4.4 Å from the guest)."}}, "hops": [{"from": "A", "to": "B", "in which": "an atom of Mo moves 2.66 Å", "top, eV": 1.42}, {"from": "B", "to": "A", "in which": "an atom of Mo moves 2.66 Å", "top, eV": 1.42}, {"from": "A", "to": "A", "in which": "the guest moves 2.36 Å", "top, eV": 0.92}]}, "run_times": ["r²SCAN relaxation of the perfect supercell, in our DFT code (108 atoms): 127 s on 16 vCPUs (AMD EPYC).", "r²SCAN single points at the full cutoff, on the fine mesh with a search for lower electronic states, and on the coarse mesh, in our DFT code, 3 runs (107 to 108 atoms): 882 to 2,383 s each on 16 vCPUs (AMD EPYC, Intel Xeon).", "single points in PBEsol, RPBE, optB86b-vdW, in our DFT code, 4 runs (107 to 108 atoms): 163 to 873 s each on 8 vCPUs (AMD EPYC, Intel Xeon).", "relaxations of a reference crystal or molecule in each functional, in our DFT code, 4 runs (1 to 2 atoms): 5 to 24 s each on 8 vCPUs (AMD EPYC).", "a search for forms and paths with the learned potential PET-OMat-S 1.0, which only proposes structures (107 atoms): 224 s on 8 vCPUs (AMD EPYC).", "a stretch of the search for the lowest path, which is many r²SCAN relaxations and elastic bands, in our DFT code, 2 runs (107 atoms): 121 to 3,003 s each on 16 vCPUs (Intel Xeon).", "r²SCAN single points at the full cutoff, on the fine mesh with a search for lower electronic states, and on the coarse mesh, in our DFT code, 3 runs (107 to 108 atoms): 784 to 1,207 s each on 32 vCPUs (AMD EPYC, AMD EPYC 9755).", "a search for single sites' forms with the learned potential PET-OMat-S 1.0, which only proposes structures, 2 runs (107 to 108 atoms): 40 to 127 s each on 4 vCPUs (AMD EPYC).", "r²SCAN relaxations of one site, in our DFT code, 2 runs (107 to 108 atoms): 197 to 357 s each on 8 vCPUs (AMD EPYC, Intel Xeon)."]}